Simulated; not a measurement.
{"material": "amorphous SiO₂/largely crystalline HfO₂ with an oxide layer of Lu", "family": "dipole layers between amorphous silica and largely crystalline hafnia", "design": {"dopant": "Lu", "codopant": null, "share": 50}, "added_cations_1e14_per_cm2": {"Lu": 7.26}, "method": "Learned potentials made this structure. NEP89 quenched the two films, and PET-MAD relaxed them, and then, with every mass set to 25 u, melted the middle of the stack at 5000 K, held it at 3200 K for 4.5 ps, cooled it to 1400 K in 9 ps and then to 100 K, and relaxed it. r²SCAN at 500 eV (PAW, Γ point, dipole correction) then relaxed it for up to 12 steps, towards 0.12 eV/Å. Atoms tagged 0 stayed where the potentials put them, and those tagged 2 moved as one body. The undoped stacks' and crystalline oxides' values were calculated beforehand in the DFT code, with the same PAW files. A threshold shift is the vacuum step of a blank, which is the same stack with a layer of HfO₂, less this stack's.", "check_against_measurements": "This method missed its check: for six elements, differences between mean shifts were 0.32 V off, where 0.25 was allowed and predicting no change gives 0.44. That supports a large change's direction, and not its size. The other quantities are unchecked. No measured shift was compared for Lu.", "limits": "There is no silicon channel, gate metal or fixed charge, and the layer was put at the interface by hand. The potentials have no explicit long-range electrostatics. PET-MAD's energies favour large dipoles more than r²SCAN's do, so it probably exaggerates differences between layers. The slab's free faces can set its gap. The melt's height is fixed by an assumed volume for each oxide, which the added thickness mostly repeats.", "note": "This is one small glass. Its step scatters from glass to glass by 0.6 to 1.2 V, depending on the layer, so only the mean of many is a prediction. A state's shares are as the DFT code divides it among the atoms, and another division would give other shares.", "zero_of_the_shifts": "The blank only adds HfO₂ to HfO₂, which should shift nothing, yet its vacuum step lies 0.26 ± 0.05 V from that of the stack with no layer, for an unknown cause. So the zero of these shifts is unsure by about that much, and those from the blank were mostly more negative than the measured ones. This layer's mean shift is negative from the blank and positive from the stack with no layer, so the calculation doesn't show which way it moves a threshold.", "threshold_shift_of_all_cells_V": {"mean": -0.252, "standard_error": 0.076, "cells": 128, "mean_from_the_stack_with_no_layer": 0.013}, "r2SCAN": {"vacuum_step_hafnia_less_silica_eV": -0.73, "slab_gap_eV": 4.119, "highest_filled_state_shares": {"O": 0.95, "Si": 0.0, "Hf": 0.05, "Lu": 0.0}, "lowest_empty_state_shares": {"O": 0.54, "Si": 0.01, "Hf": 0.23, "Lu": 0.22}, "threshold_shift_V": -0.154, "largest_force_left_eV_per_angstrom": 0.106, "dopants": {"Lu": {"effective_coordination_number": 5.4, "oxygen_bond_angstrom": 2.231, "share_of_its_oxygens_on_Si": 0.44, "share_of_its_oxygens_on_Hf": 0.69}}, "Si_O_Si_bridges": 41, "oxygens_on_one_Si": 13, "O_O_bonds": 0}, "structure_from_the_learned_potentials": {"cell_angstrom": [10.5, 10.5, 29.0], "elements": "O Si O O O O Si O O O Si O O Si O O Si Si Si O O Si O O O Si Si O Si O O O Si O O Si Si O O Si O Si O Si O O O O Si Si O O Si O O Si O O Si O O O O O O O Si O O O Si O O O Hf O O O O O Hf O O Hf O O Hf O O O Hf O O O Hf O O O Hf O Hf O O O O O O O O O O O Hf O O Hf Hf Hf O O Hf O O Hf Hf Hf Hf Hf Hf Hf O O O Hf Hf Hf O O O O O O Hf O O Lu O O O O Lu Lu O Lu Lu O O O Lu Lu Lu O O O", "tags": "01001000101100110111010010110011010010011000100000010010000101110110111111221222111211221221211221211122211212222211212222212122211111112111121211111111111111111111", "positions_angstrom": [[7.891, 5.193, 6.491], [9.416, 1.924, 10.601], [6.822, 0.282, 8.221], [1.609, 0.13, 8.171], [1.849, 1.696, 10.403], [0.536, 1.276, 6.05], [8.693, 3.921, 7.155], [8.406, 7.182, 8.192], [4.041, 8.652, 12.034], [0.491, 7.145, 8.085], [8.782, 4.703, 10.254], [7.893, 1.814, 10.033], [2.058, 3.404, 5.541], [9.74, 7.282, 9.131], [9.482, 6.158, 10.314], [6.909, 9.078, 10.32], [4.563, 2.6, 8.43], [3.537, 7.111, 11.478], [6.04, 4.641, 15.14], [7.428, 4.609, 11.127], [5.439, 8.671, 7.924], [1.008, 8.433, 11.169], [3.94, 5.146, 5.402], [1.858, 6.798, 5.812], [8.079, 2.806, 12.938], [4.308, 0.776, 6.101], [6.877, 3.817, 12.481], [2.06, 9.653, 10.81], [6.03, 9.64, 9.075], [7.02, 7.79, 6.018], [8.698, 9.558, 12.291], [3.74, 0.91, 11.92], [7.302, 1.797, 8.487], [10.284, 8.5, 10.07], [4.41, 7.724, 5.656], [0.564, 7.515, 6.488], [7.138, 9.29, 11.949], [9.622, 7.086, 5.86], [4.414, 2.258, 5.352], [3.123, 2.299, 11.185], [9.889, 1.328, 12.026], [1.221, 1.483, 8.974], [6.127, 2.892, 8.527], [3.434, 6.524, 6.138], [3.907, 6.233, 12.751], [3.928, 3.719, 7.475], [5.436, 10.142, 5.744], [4.317, 1.161, 7.693], [8.194, 6.815, 6.612], [3.628, 3.622, 5.886], [8.135, 2.38, 7.203], [2.014, 7.121, 10.97], [0.884, 2.815, 6.47], [3.536, 6.479, 7.748], [10.151, 1.357, 9.29], [1.424, 10.497, 6.549], [8.848, 4.271, 8.716], [2.868, 0.084, 5.813], [5.616, 8.594, 6.307], [9.805, 3.544, 10.882], [0.703, 9.109, 6.231], [6.553, 0.191, 12.602], [2.484, 3.325, 12.225], [4.637, 10.083, 9.865], [10.112, 3.799, 6.382], [4.036, 2.774, 9.942], [4.825, 6.418, 8.701], [1.507, 2.741, 7.986], [6.141, 5.794, 8.309], [0.5, 8.331, 12.666], [3.611, 9.972, 11.117], [4.472, 6.83, 10.191], [5.212, 0.132, 17.504], [6.686, 0.842, 19.988], [10.148, 0.643, 22.118], [8.4, 10.027, 21.831], [10.266, 5.908, 19.878], [6.648, 9.705, 23.643], [8.399, 7.303, 21.639], [8.395, 2.053, 21.632], [3.283, 6.634, 16.773], [3.056, 6.16, 20.086], [1.359, 3.512, 14.704], [4.897, 8.557, 23.22], [3.491, 8.16, 15.547], [8.7, 3.542, 18.792], [1.396, 8.559, 23.224], [1.396, 4.78, 21.834], [9.781, 1.947, 14.83], [4.897, 10.028, 21.829], [8.396, 3.304, 23.218], [5.847, 8.671, 19.44], [8.398, 4.778, 21.832], [8.006, 1.173, 17.556], [8.456, 1.748, 19.469], [3.148, 2.012, 23.588], [3.152, 7.263, 23.596], [8.557, 9.715, 14.982], [6.647, 5.892, 22.123], [2.499, 1.334, 17.505], [8.587, 2.761, 16.391], [9.798, 4.504, 16.539], [4.895, 4.78, 21.832], [6.644, 7.264, 23.591], [6.646, 2.012, 23.586], [3.148, 0.546, 19.972], [2.396, 5.767, 15.176], [4.893, 7.304, 21.636], [3.003, 8.091, 18.32], [4.895, 2.054, 21.632], [10.144, 2.011, 23.591], [1.396, 10.029, 21.831], [3.147, 0.643, 22.117], [1.394, 7.306, 21.642], [7.856, 8.825, 17.477], [0.037, 4.452, 18.477], [8.398, 8.556, 23.222], [0.426, 5.56, 15.307], [3.146, 9.705, 23.644], [1.394, 2.056, 21.634], [4.896, 3.304, 23.218], [10.149, 9.703, 23.647], [10.144, 7.261, 23.6], [1.367, 7.25, 19.393], [10.146, 5.894, 22.126], [1.514, 1.641, 19.21], [1.395, 3.306, 23.22], [6.649, 0.641, 22.116], [3.146, 5.894, 22.125], [1.312, 1.702, 15.858], [10.181, 0.874, 19.914], [7.146, 1.462, 15.11], [10.296, 8.384, 18.793], [6.939, 10.238, 16.332], [5.012, 10.448, 19.425], [4.866, 6.88, 19.505], [6.646, 4.452, 23.646], [3.146, 1.184, 14.883], [5.441, 9.804, 15.019], [10.089, 7.367, 15.436], [7.156, 4.119, 16.168], [10.146, 4.452, 23.648], [8.452, 0.76, 13.544], [3.145, 4.452, 23.648], [1.329, 6.032, 17.65], [3.42, 10.118, 16.291], [4.726, 5.909, 17.837], [1.547, 3.552, 19.299], [0.091, 2.271, 17.486], [6.763, 4.941, 13.675], [5.025, 7.767, 14.075], [9.22, 7.743, 13.499], [6.712, 6.217, 19.958], [5.122, 1.435, 13.926], [9.945, 9.007, 16.711], [4.895, 3.471, 14.968], [5.186, 6.034, 15.323], [1.029, 10.235, 16.014], [3.34, 4.4, 13.854], [8.066, 7.832, 19.448], [10.427, 3.321, 13.071], [10.035, 5.393, 13.55], [5.458, 3.053, 12.414], [6.849, 7.954, 12.837]]}, "structure_after_r2SCAN": {"cell_angstrom": [10.5, 10.5, 29.0], "elements": "O Si O O O O Si O O O Si O O Si O O Si Si Si O O Si O O O Si Si O Si O O O Si O O Si Si O O Si O Si O Si O O O O Si Si O O Si O O Si O O Si O O O O O O O Si O O O Si O O O Hf O O O O O Hf O O Hf O O Hf O O O Hf O O O Hf O O O Hf O Hf O O O O O O O O O O O Hf O O Hf Hf Hf O O Hf O O Hf Hf Hf Hf Hf Hf Hf O O O Hf Hf Hf O O O O O O Hf O O Lu O O O O Lu Lu O Lu Lu O O O Lu Lu Lu O O O", "tags": "01001000101100110111010010110011010010011000100000010010000101110110111111221222111211221221211221211122211212222211212222212122211111112111121211111111111111111111", "positions_angstrom": [[7.891, 5.193, 6.491], [9.425, 1.936, 10.578], [6.822, 0.282, 8.221], [1.609, 0.13, 8.171], [1.844, 1.687, 10.401], [0.536, 1.276, 6.05], [8.693, 3.921, 7.155], [8.406, 7.182, 8.192], [4.043, 8.656, 12.002], [0.491, 7.145, 8.085], [8.805, 4.711, 10.244], [7.899, 1.826, 10.028], [2.058, 3.404, 5.541], [9.74, 7.282, 9.131], [9.508, 6.162, 10.31], [6.926, 9.064, 10.293], [4.563, 2.6, 8.43], [3.547, 7.12, 11.429], [6.087, 4.671, 15.097], [7.446, 4.63, 11.096], [5.439, 8.671, 7.924], [1.024, 8.441, 11.129], [3.94, 5.146, 5.402], [1.858, 6.798, 5.812], [8.14, 2.828, 12.878], [4.308, 0.776, 6.101], [6.923, 3.829, 12.449], [2.065, 9.672, 10.791], [6.03, 9.64, 9.075], [7.02, 7.79, 6.018], [8.75, 9.57, 12.228], [3.752, 0.92, 11.902], [7.302, 1.797, 8.487], [10.285, 8.515, 10.048], [4.41, 7.724, 5.656], [0.564, 7.515, 6.488], [7.188, 9.313, 11.906], [9.622, 7.086, 5.86], [4.414, 2.258, 5.352], [3.118, 2.296, 11.168], [9.938, 1.34, 11.985], [1.221, 1.483, 8.974], [6.127, 2.892, 8.527], [3.434, 6.524, 6.138], [3.919, 6.231, 12.69], [3.928, 3.719, 7.475], [5.436, 10.142, 5.744], [4.317, 1.161, 7.693], [8.194, 6.815, 6.612], [3.628, 3.622, 5.886], [8.135, 2.38, 7.203], [2.032, 7.137, 10.894], [0.884, 2.815, 6.47], [3.536, 6.479, 7.748], [10.147, 1.367, 9.26], [1.424, 10.497, 6.549], [8.848, 4.271, 8.716], [2.868, 0.084, 5.813], [5.616, 8.594, 6.307], [9.835, 3.553, 10.846], [0.703, 9.109, 6.231], [6.606, 0.216, 12.537], [2.482, 3.34, 12.186], [4.644, 10.097, 9.857], [10.112, 3.799, 6.382], [4.026, 2.783, 9.932], [4.835, 6.397, 8.683], [1.507, 2.741, 7.986], [6.145, 5.77, 8.283], [0.532, 8.315, 12.628], [3.615, 9.986, 11.1], [4.514, 6.853, 10.166], [5.277, 0.168, 17.417], [6.769, 0.833, 19.862], [10.225, 0.658, 21.992], [8.477, 10.042, 21.705], [10.32, 5.925, 19.758], [6.725, 9.72, 23.517], [8.476, 7.318, 21.513], [8.472, 2.068, 21.505], [3.328, 6.666, 16.678], [3.125, 6.184, 19.958], [1.412, 3.56, 14.656], [4.974, 8.572, 23.094], [3.53, 8.187, 15.452], [8.76, 3.546, 18.662], [1.473, 8.574, 23.098], [1.473, 4.795, 21.707], [9.838, 1.967, 14.758], [4.974, 10.043, 21.702], [8.474, 3.319, 23.091], [5.91, 8.663, 19.307], [8.475, 4.793, 21.705], [8.116, 1.162, 17.448], [8.525, 1.764, 19.36], [3.225, 2.027, 23.461], [3.229, 7.278, 23.47], [8.622, 9.749, 14.915], [6.724, 5.907, 21.996], [2.564, 1.354, 17.41], [8.637, 2.798, 16.316], [9.838, 4.537, 16.433], [4.972, 4.794, 21.706], [6.721, 7.279, 23.465], [6.723, 2.027, 23.459], [3.222, 0.573, 19.858], [2.452, 5.802, 15.085], [4.97, 7.319, 21.51], [3.041, 8.131, 18.202], [4.972, 2.068, 21.505], [10.22, 2.026, 23.464], [1.474, 10.044, 21.704], [3.224, 0.658, 21.99], [1.471, 7.321, 21.515], [7.913, 8.845, 17.382], [0.102, 4.466, 18.358], [8.476, 8.571, 23.096], [0.486, 5.6, 15.236], [3.223, 9.72, 23.518], [1.47, 2.071, 21.508], [4.973, 3.319, 23.091], [10.226, 9.718, 23.521], [10.221, 7.276, 23.473], [1.44, 7.262, 19.283], [10.224, 5.909, 21.999], [1.593, 1.68, 19.119], [1.472, 3.321, 23.093], [6.726, 0.656, 21.99], [3.223, 5.909, 21.998], [1.382, 1.734, 15.774], [10.257, 0.902, 19.786], [7.195, 1.492, 15.039], [10.361, 8.399, 18.683], [6.991, 10.264, 16.26], [5.086, 10.448, 19.334], [4.96, 6.863, 19.389], [6.723, 4.467, 23.519], [3.212, 1.24, 14.804], [5.49, 9.83, 14.938], [10.125, 7.39, 15.378], [7.201, 4.158, 16.132], [10.223, 4.466, 23.521], [8.513, 0.781, 13.487], [3.222, 4.467, 23.521], [1.388, 6.039, 17.537], [3.474, 10.142, 16.208], [4.781, 5.92, 17.718], [1.616, 3.59, 19.188], [0.169, 2.327, 17.385], [6.824, 4.953, 13.638], [5.053, 7.8, 13.992], [9.234, 7.737, 13.447], [6.792, 6.2, 19.839], [5.189, 1.458, 13.887], [10.006, 9.061, 16.611], [4.947, 3.502, 14.936], [5.25, 6.077, 15.237], [1.098, 10.267, 15.9], [3.382, 4.401, 13.808], [8.163, 7.792, 19.315], [10.496, 3.342, 13.022], [10.078, 5.412, 13.487], [5.507, 3.065, 12.378], [6.9, 7.982, 12.802]]}, "run_times": ["melt and quench of 2 cells with the learned potential PET-MAD, 64 runs (164 atoms): 2,737 to 4,659 s each on 4 vCPUs (AMD EPYC, Intel Xeon).", "r²SCAN relaxation, 128 runs (164 atoms): 130 to 1,307 s each on 16 vCPUs (AMD EPYC, Intel Xeon).", "HSE06 single point, 4 runs (164 atoms): 473 to 563 s each on 16 vCPUs (AMD EPYC)."]}